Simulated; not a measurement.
{"formula": "SrCaFe2O5", "space_group": "Pna2_1", "property": "orbital make-up of the electronic states", "method": {"name": "r²SCAN+U (U = 2.5 eV on Fe), with Löwdin's projections of the states", "program": "our DFT code", "known_error": "In our tests on eleven compounds of Cr to Ni, VASP's U, which acts on other orbitals than our DFT code's, gave the d states 1 to 9 points more of the valence edge, in one made the lowest empty state another band's, and moved the d states' centre up by up to 0.4 eV and the anion's p down by up to 0.6 in the five where those were compared, while another choice of orbitals often changes a share by 10 to 60% of itself."}, "notes": ["Our DFT code projects the states on free atoms' orbitals, made orthogonal by Löwdin's method, and our own script averages over energy, so counts and shares are approximate.", "A shell's centre is the mean energy of the middle 80% of its filled states, over all its element's atoms, and its marks are the means around their 10% and 90% points. Its count includes its share of the bonds, so a formally empty shell has one too.", "What a shell has below the lowest energy that is counted, as in the 2s bands of N, O and F, is left out, so its count can be short.", "Energies are from the valence-band top, and states are counted down to −12 eV. A shell may have gaps between its marks, so its centre is a mean and needn't be a level. Weight in a distant band can pull a mark far out, and the centre too.", "The U lowers the filled states of the shell that it acts on and raises the empty ones, so these figures depend on its size.", "The shares of the highest filled and the lowest empty state are means over any states that are degenerate with them. Those within 0.3 eV can differ, since a flatter band nearby can outweigh that state.", "The rest of the states lies in shells that aren't named, such as most elements' outer s, or in no orbital, as between the atoms. Most metals' empty p shells aren't projected on, so their neighbours' counts and shares take in part of that weight.", "The empty d shells of Sr and Ca are projected on for the shares, and not for the counts.", "The d shells of Sr and Ca are wide enough to take in part of the neighbours' states, so their weight in the filled states can be too high.", "The remaining notes are on the crystal's structure and ground state.", "In our tests on oxides, the gap in r²SCAN with a U missed measured ones by 0.5 eV on average, and was about as often too wide as too narrow.", "r²SCAN+U can choose the wrong magnetic order, or give one to a crystal that really has none."], "values": {"filled_shells": {"Fe 3d": {"electrons_per_atom": 5.7, "centre_eV": -5.78, "lower_mark_eV": -6.9, "upper_mark_eV": -1.9}, "O 2p": {"electrons_per_atom": 5.3, "centre_eV": -2.85, "lower_mark_eV": -5.5, "upper_mark_eV": -1.3}}, "shares_within_0.3_eV_of_the_valence_band_top_percent": {"O 2p": 77, "Fe 3d": 20, "the rest": 3}, "shares_within_0.3_eV_of_the_conduction_band_bottom_percent": {"Fe 3d": 87, "O 2p": 9, "Ca 3d": 1, "Sr 4d": 1, "the rest": 2}, "shares_of_the_highest_filled_state_percent": {"O 2p": 80, "Fe 3d": 17, "the rest": 3}, "shares_of_the_lowest_empty_state_percent": {"Fe 3d": 89, "O 2p": 7, "Ca 3d": 1, "Sr 4d": 1, "the rest": 3}}, "structure": {"cell": {"a": 5.48, "b": 5.655, "c": 15.115}, "sites": [["Sr", "4a", 0.0112, 0.017, 0], ["Ca", "4a", 0.0097, 0.0272, 0.2845], ["Fe", "4a", 0.0061, 0.5004, 0.8837], ["Fe", "4a", 0.0493, 0.5694, 0.1438], ["O", "4a", 0.0018, 0.5456, 0.5297], ["O", "4a", 0.0375, 0.5755, 0.7485], ["O", "4a", 0.1079, 0.1298, 0.6491], ["O", "4a", 0.242, 0.2501, 0.3964], ["O", "4a", 0.2452, 0.7474, 0.3733]], "relaxed_in": "r²SCAN+U (U = 2.5 eV on Fe)", "starting_structure": "a calculated one from the Open Quantum Materials Database"}, "ground_state": {"method": "r²SCAN+U", "program": "our DFT code", "energy_above_hull_meV_per_atom": 0, "magnetic_order": "antiferromagnetic"}, "run_times": {"this_property": ["Our DFT code, r²SCAN+U single point with density of states, 2 runs (36 atoms, 75 k-points, 400-point k-mesh for the density of states, spin-polarised): 9.7 to 11 min each on 16 vCPUs (AMD EPYC).", "Of these, the runs added for the analysis of the shells (methods run: r²SCAN+U) used 2.6 vCPU-hours.", "Of these, the runs added for the analysis of the band edges (methods run: r²SCAN+U) used 3.0 vCPU-hours.", "A calculation may also rest on runs that weren't added for it."]}}